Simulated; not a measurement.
{"formula": "CoZnSb", "space_group": "Pnma", "property": "electric field gradients and quadrupole couplings", "method": {"name": "r²SCAN", "program": "dft", "known_error": "In our tests on 74 crystals, none a known magnet or with a U, 83 quadrupole couplings lay typically 10% from the measured ones, but small ones can be far off, and in four salts with nearly degenerate d orbitals Fe's Mössbauer splittings were mostly 1.6 to 3 times too large."}, "notes": ["The gradients are for atoms at rest. Vzz is the tensor's principal value of largest size. A coupling is the size of eQVzz/h, for the isotope's tabulated quadrupole moment Q (Stone, IAEA, INDC(NDS)-0833, 2021).", "Spin–orbit coupling is left out, which can move the gradients at and beside Sb. In our tests it moved some heavy elements' by next to nothing, and Bi's in Bi₂Se₃ by over half.", "The gradients are those of the magnetic state, whose order, uneven filling of the orbitals or slight distortion can give a site a gradient or an asymmetry that the structure's symmetry forbids. Where it makes a site's atoms differ, the largest is given. An NQR line leaves out the hyperfine field of that order, which would split it.", "The remaining notes are on the crystal's structure and ground state.", "r²SCAN puts the magnetic metals Cr, Fe and Co too low in energy beside many of their compounds, so one that has been made can seem unstable, most of all where that element is among its competing phases.", "r²SCAN can give a metal moments that are too large, or that the real one lacks, and can choose the wrong order."], "caution": "Some of these results are doubtful; see the notes after them.", "structure": {"cell": {"a": 8.234, "b": 4.1, "c": 5.899}, "sites": [["Co", "4c", 0.1112, 0.25, 0.0081], ["Zn", "4c", 0.3691, 0.25, 0.2394], ["Sb", "4c", 0.3708, 0.25, 0.7668]], "relaxed_in": "r²SCAN", "starting_structure": "a calculated one from the Alexandria database"}, "values": {"sites": {"Co": {"Vzz_1e21_V_per_m2": -1.6, "asymmetry": 0.84, "isotope": "59Co", "quadrupole_coupling_size_MHz": 16.2, "highest_NQR_line_MHz": 3.22}, "Zn": {"Vzz_1e21_V_per_m2": -5.58, "asymmetry": 0.74, "isotope": "67Zn", "quadrupole_coupling_size_MHz": 16.5, "highest_NQR_line_MHz": 4.54}, "Sb": {"Vzz_1e21_V_per_m2": -7.74, "asymmetry": 0.67, "Vzz_axis": "at 13° to its shortest bond (to Co)", "isotope": "121Sb", "quadrupole_coupling_size_MHz": 102, "highest_NQR_line_MHz": 28.4}}}, "ground_state": {"method": "r²SCAN", "program": "dft", "energy_above_hull_meV_per_atom": 110, "magnetic_order": "antiferromagnetic"}, "notes_on_the_results": {"notes": ["By Löwdin's projections, Sb's p orbital along the axis of Vzz holds 1.33 electrons, and the two across it 1.31 each on average. These counts move charge from anions to cations, so they compare only between sites with like neighbours, and to about 0.03 electron. In our tests an imbalance of under 0.2 electron followed the gradient poorly.", "At Co and Zn, a coarser mesh of k-points may change the gradient by up to a quarter, or by 0.04 × 10²¹ V/m² where it is small.", "Where the asymmetry is near 1, Vzz's sign and axis say little."]}, "run_times": {"this_property": ["r²SCAN single point with electric field gradients, 2 runs (12 atoms, spin-polarised): 2.1 min (432 k-points) and 3.0 min (936 k-points) on 16 vCPUs (Intel Xeon).", "r²SCAN single point (12 atoms, 432 k-points, spin-polarised): 85 s on 16 vCPUs (Intel Xeon).", "Together these used 1.7 vCPU-hours."]}}